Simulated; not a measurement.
{"formula": "C10H13NO4", "space_group": "P-1", "property": "electric field gradients and quadrupole couplings", "method": {"name": "r²SCAN+rVV10", "program": "dft", "known_error": "In our tests on 74 crystals, 83 quadrupole couplings of various elements lay typically 10% from the measured ones, and within 25% four times in five, though small ones can be far off."}, "notes": ["The gradients are for atoms at rest. Vzz is the tensor's principal value of largest size. A coupling is the size of eQVzz/h, for the isotope's tabulated quadrupole moment Q (Stone, IAEA, INDC(NDS)-0833, 2021). A site's number counts its element's sites in the structure's order.", "Our tests had no ²H, and no ¹⁴N in a molecule. Where water or a CH₃, NH₃ or NH₄ group turns, a measured coupling is an average, and can be far smaller.", "The remaining notes are on the crystal's structure and ground state.", "In a crystal of molecules, the gap in r²SCAN+rVV10 was typically 35 to 45% narrower than by G₀W₀ in our tests."], "caution": "Some of these results are doubtful; see the notes after them.", "structure": {"cell": {"a": 5.78, "b": 6.262, "c": 13.714, "alpha": 86.83, "beta": 80.03, "gamma": 80.54}, "sites": [["C", "2i", -0.0115, 0.0604, 0.1467], ["C", "2i", -0.0062, 0.1023, 0.2525], ["C", "2i", 0.2156, 0.7521, 0.6969], ["C", "2i", 0.1846, 0.0123, 0.2939], ["C", "2i", 0.2116, 0.0569, 0.3969], ["C", "2i", 0.2413, 0.5502, 0.1798], ["C", "2i", 0.2376, 0.3245, 0.5072], ["C", "2i", 0.3343, 0.7641, 0.1468], ["C", "2i", 0.3795, 0.8589, 0.2401], ["C", "2i", 0.4376, 0.274, 0.9291], ["H", "2i", 0.0868, 0.5786, 0.2384], ["H", "2i", 0.083, 0.3, 0.562], ["H", "2i", 0.1469, 0.8771, 0.0293], ["H", "2i", 0.2177, 0.7494, 0.6177], ["H", "2i", 0.1876, 0.4838, 0.1167], ["H", "2i", 0.2244, 0.5874, 0.7286], ["H", "2i", 0.2558, 0.4948, 0.4992], ["H", "2i", 0.3755, 0.809, 0.7103], ["H", "2i", 0.3115, 0.4052, 0.9037], ["H", "2i", 0.3802, 0.4343, 0.2065], ["H", "2i", 0.3967, 0.2264, 0.5269], ["H", "2i", 0.3569, 0.1271, 0.9411], ["H", "2i", 0.4804, 0.3174, 0.999], ["O", "2i", 0.1628, 0.8278, 0.897], ["O", "2i", 0.2018, 0.2669, 0.4105], ["O", "2i", 0.244, 0.915, 0.459], ["O", "2i", 0.4341, 0.2003, 0.7289], ["N", "2i", 0.154, 0.9071, 0.1018]], "relaxed_in": "r²SCAN+rVV10", "starting_structure": "a measured one from the Crystallography Open Database"}, "values": {"sites": {"C1": {"Vzz_1e21_V_per_m2": 3.21, "asymmetry": 0.36}, "C2": {"Vzz_1e21_V_per_m2": 4.17, "asymmetry": 0.29}, "C3": {"Vzz_1e21_V_per_m2": 1.2, "asymmetry": 0.6}, "C4": {"Vzz_1e21_V_per_m2": 1.82, "asymmetry": 0.85}, "C5": {"Vzz_1e21_V_per_m2": 3.12, "asymmetry": 0.95}, "C6": {"Vzz_1e21_V_per_m2": 1.29, "asymmetry": 0.2}, "C7": {"Vzz_1e21_V_per_m2": 5.44, "asymmetry": 0.12}, "C8": {"Vzz_1e21_V_per_m2": 2.64, "asymmetry": 0.09}, "C9": {"Vzz_1e21_V_per_m2": 4.66, "asymmetry": 0.15}, "C10": {"Vzz_1e21_V_per_m2": 1.24, "asymmetry": 0.22}, "H1": {"Vzz_1e21_V_per_m2": 2.78, "asymmetry": 0.05, "isotope": "2H", "quadrupole_coupling_size_MHz": 0.192, "highest_NQR_line_MHz": 0.146}, "H2": {"Vzz_1e21_V_per_m2": 2.76, "asymmetry": 0.08, "isotope": "2H", "quadrupole_coupling_size_MHz": 0.19, "highest_NQR_line_MHz": 0.147}, "H3": {"Vzz_1e21_V_per_m2": 2.71, "asymmetry": 0.22, "isotope": "2H", "quadrupole_coupling_size_MHz": 0.188, "highest_NQR_line_MHz": 0.151}, "H4": {"Vzz_1e21_V_per_m2": 2.81, "asymmetry": 0.06, "isotope": "2H", "quadrupole_coupling_size_MHz": 0.194, "highest_NQR_line_MHz": 0.148}, "H5": {"Vzz_1e21_V_per_m2": 2.78, "asymmetry": 0.04, "isotope": "2H", "quadrupole_coupling_size_MHz": 0.192, "highest_NQR_line_MHz": 0.146}, "H6": {"Vzz_1e21_V_per_m2": 2.72, "asymmetry": 0.03, "isotope": "2H", "quadrupole_coupling_size_MHz": 0.188, "highest_NQR_line_MHz": 0.142}, "H7": {"Vzz_1e21_V_per_m2": 2.76, "asymmetry": 0.09, "isotope": "2H", "quadrupole_coupling_size_MHz": 0.191, "highest_NQR_line_MHz": 0.148}, "H8": {"Vzz_1e21_V_per_m2": 2.84, "asymmetry": 0.04, "isotope": "2H", "quadrupole_coupling_size_MHz": 0.196, "highest_NQR_line_MHz": 0.149}, "H9": {"Vzz_1e21_V_per_m2": 2.77, "asymmetry": 0.04, "isotope": "2H", "quadrupole_coupling_size_MHz": 0.191, "highest_NQR_line_MHz": 0.146}, "H10": {"Vzz_1e21_V_per_m2": 2.8, "asymmetry": 0.04, "isotope": "2H", "quadrupole_coupling_size_MHz": 0.194, "highest_NQR_line_MHz": 0.147}, "H11": {"Vzz_1e21_V_per_m2": 2.68, "asymmetry": 0.09, "isotope": "2H", "quadrupole_coupling_size_MHz": 0.185, "highest_NQR_line_MHz": 0.143}, "H12": {"Vzz_1e21_V_per_m2": 2.79, "asymmetry": 0.04, "isotope": "2H", "quadrupole_coupling_size_MHz": 0.192, "highest_NQR_line_MHz": 0.146}, "H13": {"Vzz_1e21_V_per_m2": 2.78, "asymmetry": 0.04, "isotope": "2H", "quadrupole_coupling_size_MHz": 0.192, "highest_NQR_line_MHz": 0.146}, "O1": {"Vzz_1e21_V_per_m2": -13.6, "asymmetry": 0.48, "isotope": "17O", "quadrupole_coupling_size_MHz": 8.44, "highest_NQR_line_MHz": 2.43}, "O2": {"Vzz_1e21_V_per_m2": 15.1, "asymmetry": 0.3, "isotope": "17O", "quadrupole_coupling_size_MHz": 9.35, "highest_NQR_line_MHz": 2.76}, "O3": {"Vzz_1e21_V_per_m2": -14.5, "asymmetry": 0.02, "isotope": "17O", "quadrupole_coupling_size_MHz": 8.97, "highest_NQR_line_MHz": 2.69}, "O4": {"Vzz_1e21_V_per_m2": -18.1, "asymmetry": 0.28, "isotope": "17O", "quadrupole_coupling_size_MHz": 11.2, "highest_NQR_line_MHz": 3.32}, "N": {"Vzz_1e21_V_per_m2": -6.96, "asymmetry": 0.36, "Vzz_axis": "at 88° to the line to its nearest atom, an H", "isotope": "14N", "quadrupole_coupling_size_MHz": 3.44, "highest_NQR_line_MHz": 2.89}}}, "ground_state": {"method": "r²SCAN+rVV10", "program": "dft", "energy_above_hull_meV_per_atom": 187, "magnetic_order": "none"}, "notes_on_the_results": {"notes": ["By Löwdin's projections, N's p orbital along the axis of Vzz holds 1.58 electrons, and the two across it 1.24 each on average. These counts move charge from anions to cations, so they compare only between sites with like neighbours, and to about 0.03 electron. In our tests such counts followed large changes of a gradient, but not always those of about 10%.", "Where the asymmetry is near 1, Vzz's sign and axis say little.", "The remaining notes are on the crystal's structure and ground state.", "Its volume ends 9% smaller than in the measured structure from which it began. The calculation leaves out thermal and zero-point expansion."]}, "run_times": {"this_property": ["r²SCAN+rVV10 single point with electric field gradients (56 atoms, 96 k-points): 16 s on 16 vCPUs (AMD EPYC).", "r²SCAN+rVV10 single point (56 atoms, 96 k-points): 44 s on 16 vCPUs (Intel Xeon).", "Together these used 16 vCPU-minutes."]}}